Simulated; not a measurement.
{"material": "amorphous SiO₂/largely crystalline HfO₂ with an oxide layer of Tm, at 10.9×10¹⁴ cations/cm²", "family": "thinner and thicker dipole layers between amorphous silica and largely crystalline hafnia", "design": {"dopant": "Tm", "codopant": null, "share": 50, "cations": 12}, "added_cations_1e14_per_cm2": {"Tm": 10.88}, "method": "Learned potentials made this structure. NEP89 quenched the two films, and PET-MAD relaxed them, and then, with every mass set to 25 u, melted the middle of the stack at 5000 K, held it at 3200 K for 4.5 ps, cooled it to 1400 K in 9 ps and then to 100 K, and relaxed it. r²SCAN in our DFT code at 500 eV (PAW, Γ point, dipole correction) then relaxed it for up to 12 steps, towards 0.12 eV/Å. Atoms tagged 0 stayed where the potentials put them, and those tagged 2 moved as one body. The undoped stacks' and crystalline oxides' values were calculated beforehand in our DFT code, with the same PAW files. A threshold shift is the vacuum step of a blank, which is the same stack with a layer of HfO₂, less this stack's. The learned potential is poor for open 4f shells, so it melted Lu in place of Tm, and only the DFT relaxation tells the two apart. There Tm is trivalent, with its 4f electrons held in the core, so their levels are left out of the gap. The blank's layer has as many cations as this one. What HSE06 adds to the blank is taken from a blank with eight. No cell was tested for whether bonds still join the silica to the hafnia.", "check_against_measurements": "At this dose the method failed its check. With La, Al and Y, mean shifts from the blank were 0.37 V off, where predicting no shift gives 0.29, though the three came out in the measured order. From the stack with no layer, which wasn't the check's zero, they were 0.20 V off. The measured values were interpolated or scaled from other doses, and the other elements and quantities are unchecked at this one. No measured shift was compared for Tm.", "limits": "There is no silicon channel, gate metal or fixed charge, and the layer was put at the interface by hand. The potentials have no explicit long-range electrostatics. PET-MAD's energies favour large dipoles more than r²SCAN's do, so it probably exaggerates differences between layers. The slab's free faces can set its gap. The melt's height is fixed by an assumed volume for each oxide, which the added thickness mostly repeats.", "note": "This is one small glass. Its step scatters from glass to glass by 0.6 to 1.2 V, depending on the layer, so only the mean of many is a prediction. A state's shares are as our DFT code divides it among the atoms, and another division would give other shares.", "caution": "Some of these results are doubtful; see the notes after them.", "zero_of_the_shifts": "The blank only adds HfO₂ to HfO₂, which should shift nothing, yet its vacuum step lies 0.41 ± 0.05 V from that of the stack with no layer, for an unknown cause. So the zero of these shifts is unsure by about that much, and those from the blank were mostly more negative than the measured ones. This layer's mean shift is negative from the blank and positive from the stack with no layer, so the calculation doesn't show which way it moves a threshold.", "threshold_shift_of_all_cells_V": {"mean": -0.392, "standard_error": 0.08, "cells": 128, "mean_from_the_stack_with_no_layer": 0.018}, "r2SCAN": {"vacuum_step_hafnia_less_silica_eV": -1.97, "slab_gap_eV": 3.632, "highest_filled_state_shares": {"O": 0.95, "Si": 0.02, "Hf": 0.0, "Tm": 0.03}, "lowest_empty_state_shares": {"O": 0.4, "Si": 0.0, "Hf": 0.58, "Tm": 0.01}, "threshold_shift_V": 0.177, "largest_force_left_eV_per_angstrom": 0.076, "dopants": {"Tm": {"effective_coordination_number": 4.87, "oxygen_bond_angstrom": 2.199, "share_of_its_oxygens_on_Si": 0.54, "share_of_its_oxygens_on_Hf": 0.41}}, "Si_O_Si_bridges": 36, "oxygens_on_one_Si": 23, "O_O_bonds": 0}, "structure_from_the_learned_potentials": {"cell_angstrom": [10.5, 10.5, 31.0], "elements": "O O O O O O Si Si Si O O O Si O Si Si Si Si O O O O O Si O O O Si O O Si O O O Si O O O Si O O Si O O O O O Si Si O Si O O O O O Si O O Si O Si O Si Si Si O O Si O O O O Hf Hf O Hf Hf O O Hf O O O Hf O O O O O O O Hf O Hf O O O O O Hf Hf O O O Hf Hf Hf O Hf O Hf O O O Hf O Hf O O O O O Hf O O O O O Hf O O Hf O Hf O O O Hf O O Hf Hf O O O O O O O Tm O O Tm Tm Tm Tm Tm Tm O O O Tm O Tm O Tm O O O O Tm O Tm", "tags": "110011000000110100011000011101011011011011000001000010111000010101010111122221121222212121222121212221222112111121121212212111122212111111112212111111111111111111111111111111", "positions_angstrom": [[0.322, 8.218, 12.559], [2.982, 0.147, 14.176], [2.245, 6.961, 6.236], [9.739, 0.756, 5.449], [0.621, 0.416, 12.29], [6.877, 10.171, 10.97], [4.377, 3.445, 7.017], [8.325, 4.834, 6.797], [2.793, 5.748, 7.164], [3.972, 4.904, 6.385], [1.731, 2.239, 9.087], [9.006, 8.667, 5.777], [5.912, 0.08, 15.215], [2.651, 7.992, 14.992], [6.05, 4.673, 9.025], [7.252, 10.056, 12.609], [5.438, 9.182, 6.853], [8.047, 7.608, 6.574], [8.058, 1.578, 7.22], [1.813, 4.859, 10.622], [4.252, 7.872, 10.523], [2.16, 9.079, 7.986], [0.265, 2.458, 7.026], [9.608, 6.411, 8.808], [4.755, 3.789, 8.577], [6.83, 4.268, 10.322], [4.301, 8.693, 12.976], [0.744, 9.446, 11.643], [3.973, 8.956, 6.178], [7.2, 9.805, 15.843], [6.451, 1.424, 7.098], [8.198, 3.45, 12.328], [3.977, 4.373, 14.885], [10.213, 9.863, 7.656], [9.785, 4.861, 15.104], [0.433, 2.94, 11.316], [1.187, 9.284, 5.579], [5.741, 6.285, 9.235], [9.131, 5.467, 20.63], [9.506, 5.06, 7.91], [9.503, 6.051, 10.354], [3.601, 9.158, 14.388], [5.422, 9.258, 8.496], [1.712, 4.614, 7.636], [3.032, 2.526, 6.903], [6.487, 8.022, 6.447], [5.645, 2.652, 6.385], [4.647, 7.42, 9.044], [9.346, 2.083, 6.36], [3.34, 6.514, 8.476], [2.411, 8.58, 6.45], [6.914, 4.845, 7.644], [6.009, 0.185, 13.596], [8.411, 7.38, 8.183], [0.316, 9.456, 10.093], [8.478, 0.485, 12.965], [1.78, 3.264, 10.423], [0.404, 7.352, 8.58], [8.251, 6.157, 5.86], [1.647, 2.975, 7.658], [6.047, 0.08, 6.294], [3.966, 9.111, 11.448], [5.942, 1.275, 8.63], [6.711, 3.463, 11.73], [10.173, 9.781, 6.035], [5.884, 0.761, 10.25], [8.738, 3.546, 5.876], [4.424, 0.093, 10.856], [0.667, 8.96, 8.6], [5.649, 4.117, 12.788], [2.392, 9.424, 11.506], [6.075, 2.054, 11.194], [2.186, 1.537, 21.566], [2.086, 4.413, 24.019], [9.083, 4.406, 24.025], [0.334, 0.271, 23.727], [0.339, 6.996, 25.12], [7.167, 7.979, 21.512], [3.791, 3.937, 19.752], [7.337, 5.522, 23.74], [9.04, 0.152, 20.221], [7.337, 0.272, 23.734], [5.588, 5.852, 25.551], [0.318, 2.993, 23.536], [3.835, 1.743, 25.12], [4.702, 9.422, 15.587], [2.084, 0.603, 25.537], [0.355, 1.01, 19.94], [5.583, 3.041, 25.504], [3.915, 9.108, 19.923], [2.094, 8.296, 25.483], [3.853, 8.245, 23.531], [0.33, 1.744, 25.119], [9.104, 4.241, 21.741], [3.844, 6.998, 25.119], [3.881, 1.272, 19.732], [9.09, 8.293, 25.497], [10.273, 8.438, 15.474], [2.09, 5.856, 25.543], [2.077, 3.043, 25.486], [5.589, 9.658, 24.015], [0.351, 7.837, 21.411], [9.086, 0.598, 25.545], [3.838, 0.272, 23.725], [5.594, 8.294, 25.495], [7.204, 2.755, 21.473], [5.553, 0.134, 20.21], [5.589, 4.407, 24.028], [7.212, 1.4, 19.866], [3.845, 2.784, 21.43], [2.139, 4.123, 21.884], [2.07, 5.135, 19.913], [5.58, 0.598, 25.542], [8.038, 5.185, 19.515], [0.218, 8.948, 19.827], [7.333, 1.744, 25.127], [5.582, 9.396, 21.92], [9.085, 9.657, 24.018], [9.057, 1.719, 21.582], [9.092, 5.851, 25.549], [3.843, 2.994, 23.538], [8.533, 7.664, 17.352], [3.841, 5.52, 23.735], [2.085, 10.462, 20.03], [8.991, 10.234, 18.177], [5.672, 4.042, 21.894], [5.774, 4.234, 17.177], [9.076, 3.041, 25.502], [7.331, 2.991, 23.542], [2.087, 9.662, 24.011], [8.835, 6.829, 21.548], [0.335, 5.519, 23.734], [3.902, 7.895, 21.51], [9.097, 9.375, 21.868], [0.466, 2.616, 21.339], [5.884, 7.613, 17.961], [5.538, 1.561, 21.71], [7.274, 9.246, 19.941], [0.844, 7.256, 14.248], [5.57, 6.878, 21.245], [0.333, 8.244, 23.534], [7.341, 6.998, 25.126], [7.234, 9.154, 17.804], [7.343, 8.242, 23.536], [0.758, 3.669, 19.71], [2.662, 6.167, 18.236], [0.109, 6.073, 20.211], [5.377, 1.523, 15.768], [0.648, 5.56, 15.806], [1.7, 5.759, 13.16], [3.326, 4.427, 12.711], [6.609, 6.425, 15.395], [2.406, 2.706, 13.536], [6.184, 4.472, 15.016], [10.494, 8.882, 17.562], [3.368, 2.123, 15.229], [2.621, 5.071, 16.439], [9.734, 2.057, 12.869], [10.473, 5.089, 11.882], [7.457, 8.539, 13.053], [3.19, 2.811, 11.109], [10.208, 3.571, 14.26], [4.615, 2.771, 18.123], [5.492, 10.301, 18.138], [7.194, 5.852, 17.577], [8.471, 4.677, 16.016], [4.017, 8.688, 17.774], [2.261, 6.805, 21.194], [9.516, 6.115, 13.976], [2.864, 3.045, 17.041], [2.019, 9.298, 21.796], [8.136, 7.776, 14.842], [2.06, 9.727, 18.061], [2.629, 1.118, 12.222]]}, "structure_after_r2SCAN": {"cell_angstrom": [10.5, 10.5, 31.0], "elements": "O O O O O O Si Si Si O O O Si O Si Si Si Si O O O O O Si O O O Si O O Si O O O Si O O O Si O O Si O O O O O Si Si O Si O O O O O Si O O Si O Si O Si Si Si O O Si O O O O Hf Hf O Hf Hf O O Hf O O O Hf O O O O O O O Hf O Hf O O O O O Hf Hf O O O Hf Hf Hf O Hf O Hf O O O Hf O Hf O O O O O Hf O O O O O Hf O O Hf O Hf O O O Hf O O Hf Hf O O O O O O O Tm O O Tm Tm Tm Tm Tm Tm O O O Tm O Tm O Tm O O O O Tm O Tm", "tags": "110011000000110100011000011101011011011011000001000010111000010101010111122221121222212121222121212221222112111121121212212111122212111111112212111111111111111111111111111111", "positions_angstrom": [[0.344, 8.382, 12.547], [3.182, 0.195, 14.249], [2.245, 6.961, 6.236], [9.739, 0.756, 5.449], [0.792, 0.599, 12.189], [7.024, 10.354, 10.874], [4.377, 3.445, 7.017], [8.325, 4.834, 6.797], [2.793, 5.748, 7.164], [3.972, 4.904, 6.385], [1.731, 2.239, 9.087], [9.006, 8.667, 5.777], [6.177, 0.225, 15.11], [2.99, 8.035, 15.099], [6.05, 4.673, 9.025], [7.396, 10.146, 12.487], [5.438, 9.182, 6.853], [8.047, 7.608, 6.574], [8.058, 1.578, 7.22], [1.955, 4.891, 10.593], [4.238, 7.841, 10.522], [2.16, 9.079, 7.986], [0.265, 2.458, 7.026], [9.608, 6.411, 8.808], [4.755, 3.789, 8.577], [6.972, 4.156, 10.211], [4.446, 8.754, 12.959], [0.814, 9.585, 11.619], [3.973, 8.956, 6.178], [7.534, 10.005, 15.649], [6.451, 1.424, 7.098], [7.923, 3.345, 12.618], [4.265, 4.458, 14.702], [10.213, 9.863, 7.656], [10.126, 5.064, 14.956], [0.318, 3.153, 11.16], [1.187, 9.284, 5.579], [5.734, 6.26, 9.295], [9.619, 5.648, 20.379], [9.506, 5.06, 7.91], [9.509, 6.081, 10.356], [3.864, 9.233, 14.41], [5.422, 9.258, 8.496], [1.712, 4.614, 7.636], [3.032, 2.526, 6.903], [6.487, 8.022, 6.447], [5.645, 2.652, 6.385], [4.653, 7.41, 9.043], [9.346, 2.083, 6.36], [3.34, 6.514, 8.476], [2.411, 8.58, 6.45], [6.914, 4.845, 7.644], [6.199, 0.34, 13.486], [8.411, 7.38, 8.183], [0.386, 9.521, 10.079], [8.717, 0.44, 12.853], [1.762, 3.294, 10.385], [0.404, 7.352, 8.58], [8.251, 6.157, 5.86], [1.647, 2.975, 7.658], [6.047, 0.08, 6.294], [4.023, 9.095, 11.435], [5.942, 1.275, 8.63], [6.641, 3.496, 11.662], [10.173, 9.781, 6.035], [5.894, 0.818, 10.228], [8.738, 3.546, 5.876], [4.498, 0.052, 10.825], [0.667, 8.96, 8.6], [5.607, 4.416, 12.495], [2.462, 9.436, 11.57], [5.891, 2.122, 11.193], [2.637, 1.736, 21.343], [2.562, 4.584, 23.779], [9.559, 4.578, 23.785], [0.81, 0.442, 23.488], [0.815, 7.167, 24.881], [7.627, 8.146, 21.278], [4.272, 4.144, 19.536], [7.813, 5.693, 23.5], [9.497, 0.34, 19.986], [7.813, 0.444, 23.494], [6.064, 6.023, 25.312], [0.794, 3.164, 23.296], [4.311, 1.914, 24.88], [5.053, 9.503, 15.503], [2.56, 0.774, 25.298], [0.809, 1.212, 19.712], [6.058, 3.212, 25.265], [4.35, 9.286, 19.712], [2.57, 8.467, 25.244], [4.329, 8.416, 23.292], [0.806, 1.915, 24.88], [9.639, 4.435, 21.505], [4.32, 7.169, 24.88], [4.331, 1.462, 19.526], [9.566, 8.464, 25.258], [10.632, 8.74, 15.297], [2.566, 6.027, 25.304], [2.553, 3.214, 25.246], [6.065, 9.829, 23.776], [0.811, 8.027, 21.179], [9.562, 0.769, 25.305], [4.314, 0.444, 23.486], [6.07, 8.465, 25.255], [7.661, 2.939, 21.218], [6.004, 0.303, 19.969], [6.064, 4.578, 23.788], [7.658, 1.585, 19.624], [4.31, 2.963, 21.191], [2.612, 4.324, 21.641], [2.561, 5.329, 19.703], [6.056, 0.769, 25.303], [8.509, 5.33, 19.289], [0.65, 9.153, 19.619], [7.809, 1.915, 24.887], [6.046, 9.565, 21.69], [9.561, 9.828, 23.778], [9.504, 1.91, 21.342], [9.568, 6.022, 25.309], [4.319, 3.165, 23.299], [8.942, 7.833, 17.111], [4.317, 5.691, 23.495], [2.548, 10.664, 19.814], [9.404, 10.411, 17.957], [6.143, 4.226, 21.662], [6.162, 4.422, 16.87], [9.552, 3.212, 25.263], [7.807, 3.162, 23.302], [2.563, 9.833, 23.772], [9.297, 7.005, 21.295], [0.811, 5.69, 23.494], [4.37, 8.069, 21.284], [9.562, 9.558, 21.644], [0.916, 2.816, 21.087], [6.314, 7.757, 17.769], [6.005, 1.745, 21.473], [7.738, 9.419, 19.725], [1.15, 7.462, 14.169], [6.03, 7.057, 21.012], [0.809, 8.415, 23.295], [7.817, 7.169, 24.887], [7.636, 9.315, 17.604], [7.819, 8.413, 23.297], [1.237, 3.885, 19.472], [3.192, 6.514, 18.046], [0.586, 6.28, 19.953], [5.605, 1.644, 15.69], [1.018, 5.718, 15.638], [2.009, 6.056, 13.008], [3.423, 4.504, 12.552], [7.041, 6.536, 15.156], [2.547, 2.776, 13.518], [6.501, 4.619, 14.679], [10.907, 9.07, 17.368], [3.572, 2.279, 15.192], [3.066, 5.359, 16.225], [9.796, 2.186, 12.755], [10.703, 5.326, 11.852], [7.489, 8.609, 12.882], [3.152, 2.799, 11.065], [10.441, 3.912, 13.876], [5.098, 2.95, 17.883], [5.936, 10.455, 17.953], [7.63, 5.997, 17.322], [8.897, 4.762, 15.918], [4.351, 8.655, 17.611], [2.727, 6.984, 20.979], [9.828, 6.369, 13.924], [3.256, 3.362, 16.958], [2.478, 9.481, 21.575], [8.457, 8.033, 14.614], [2.502, 9.926, 17.873], [2.851, 1.126, 12.248]]}, "notes_on_the_results": {"known_limit": "Where our DFT code holds a lanthanide's 4f shell in the core, it uses pslibrary's PAW files with an added f projector. That projector was set by agreement with VASP, so a repeat in VASP isn't wholly independent. "}, "run_times": ["melt and quench of 2 cells with the learned potential PET-MAD, 64 runs (174 atoms): 3,238 to 5,021 s each on 4 vCPUs (AMD EPYC).", "r²SCAN relaxation in our DFT code, 128 runs (174 atoms): 156 to 1,093 s each on 16 vCPUs (AMD EPYC, Intel Xeon).", "HSE06 single point in our DFT code, 4 runs (174 atoms): 609 to 1,750 s each on 16 vCPUs (AMD EPYC, Intel Xeon)."]}